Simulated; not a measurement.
{"formula": "CaSi2B2O8", "space_group": "Pnma", "property": "relaxed structure and ground state", "method": {"name": "PBE", "program": "dft", "in_general": "The crystal is relaxed with density functional theory in a plane-wave PAW code, using PBE, a GGA functional, with spin. DFT starts from a learned potential's guess (PET-MAD or PET-OMat) where that lies near the starting structure, and from the starting structure too where the guess goes far. A few collinear magnetic orders are tried wherever a moment survives, and the relaxation keeps the starting symmetry unless such an order lowers it. All this is at 0 K, for perfectly ordered crystals, without zero-point energy, spin–orbit coupling, a Hubbard U or long-range dispersion forces."}, "values": {"volume_Å3_per_atom": 10.83, "density_g_per_cm3": 2.9, "formation_energy_eV_per_atom": -2.749, "band_gap_eV": 5.68, "least_direct_gap_eV": 5.68, "magnetic_order": "none"}, "structure": {"cell": {"a": 8.149, "b": 7.802, "c": 8.857}, "sites": [["Ca", "4c", 0.1116, 0.25, 0.076], ["Si", "8d", 0.0549, 0.0552, 0.6918], ["B", "8d", 0.2397, 0.0794, 0.4181], ["O", "4c", 0.3139, 0.25, 0.4274], ["O", "4c", 0.4885, 0.25, 0.8353], ["O", "8d", 0.0997, 0.0779, 0.313], ["O", "8d", 0.1282, 0.0413, 0.8642], ["O", "8d", 0.193, 0.0025, 0.5663]], "relaxed_in": "PBE", "starting_structure": "a measured one from the Crystallography Open Database", "before_relaxation": {"space_group": "Pnma", "cell": {"a": 8.037, "b": 7.722, "c": 8.757}, "sites": [["Ca", "4c", 0.1145, 0.25, 0.0765], ["Si", "8d", 0.0533, 0.0557, 0.6925], ["B", "8d", 0.2411, 0.0794, 0.4192], ["O", "4c", 0.3162, 0.25, 0.4282], ["O", "4c", 0.4863, 0.25, 0.836], ["O", "8d", 0.1004, 0.0782, 0.3135], ["O", "8d", 0.1263, 0.0423, 0.865], ["O", "8d", 0.1929, 0.0032, 0.568]]}}, "measured": ["Measured at 298 K: a = 8.037 Å, b = 7.722 Å and c = 8.757 Å (Sugiyama and Takéuchi, Zeitschrift für Kristallographie 173, 293, 1985; COD 9011472). The relaxed volume is 3.6% larger. In the measured cell, the relaxed fractional coordinates put every atom within 0.03 Å of its measured place."], "notes_on_the_results": {"notes": ["Relaxed CaSi₂B₂O₈: space group Pnma, 52 atoms in the primitive cell, 10.83 Å³ per atom, 2.90 g/cm³", "Neighbours: Ca has 7 O (1 at 2.43, 4 at 2.49 and 2 at 2.53 Å) [2 more O at 3.04 Å]. Si has 4 O (3 at 1.63 and 1 at 1.64 Å) [SiO₄ tetrahedron, angles 105 to 111°]. B has 4 O at 1.46 to 1.51 Å. O1 has 2 B at 1.46 Å (131° apart) and 1 Ca at 2.43 Å. O2 has 2 Si at 1.63 Å (137° apart). O3, O4 and O5 have 1 B at 1.47 to 1.51 Å, 1 Si at 1.63 to 1.64 Å (B–O–Si 127 to 132°) and 1 Ca at 2.49 to 2.53 Å. The shortest Si–Si distance is 3.04 Å and Ca–Si 3.43 Å.", "Formation energy: −2.749 eV per atom, from fcc Ca (space group Fm-3m), Si (space group Fd-3m), α-rhombohedral B (space group R-3m) and O₂ molecules.", "Magnetism: no moments survive from a start with parallel spins.", "Band gap (PBE): 5.68 eV, direct, at Γ."]}, "run_times": {"this_calculation": ["The learned potential PET-MAD, first guess at the structure, which DFT may not use (52 atoms): 14 s on 4 vCPUs (Intel Xeon).", "PBE single point, 2 runs (52 atoms): 9 s (72 k-points) and 11 s (3×3×3 k-mesh, spin-polarised) on 16 vCPUs (AMD EPYC).", "PBE relaxation (52 atoms, 3×3×3 k-mesh, 8 steps): 11 s on 16 vCPUs (AMD EPYC).", "PBE single point with band energies (52 atoms, 3×3×3 k-mesh, bands at 42 k-points): 22 s on 16 vCPUs (AMD EPYC).", "PBE single point with band energies (52 atoms, 3×3×3 k-mesh, bands at 4 k-points): 14 s on 4 vCPUs (AMD EPYC).", "Together these used 16 vCPU-minutes."]}}